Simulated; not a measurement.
{"formula": "Cr3RuRh6", "space_group": "P2_1/m", "property": "magnetic ground state among collinear orders", "method": {"name": "r²SCAN", "program": "dft", "known_error": "On metals of V to Ni other than oxides and halides in our tests, it told rightly whether a magnet has a net moment or is an antiferromagnet in 82 of 96, made strong magnets' net moments 14% too large on average, and gave moments to 13 of 22 that have no magnetic order. Its competing phases and elements may have used any of our builds. Put on one zero, their energies agreed within 0.13 meV per atom in nine of ten, but about one magnetic run in fifty ended in another state."}, "notes": ["The moments are spins alone, and a site's is that within a sphere whose radius is about 0.4 of its atom's shortest bond.", "A label such as Cr1 counts that element's sites, in the structure's order.", "r²SCAN puts the magnetic metals Cr, Fe and Co too low in energy beside many of their compounds, so one that has been made can seem unstable, most of all where that element is among its competing phases.", "Plain r²SCAN's moments in the antiferromagnetic metals that we tested were about right where the measured ones are large, but 1 to 2 μB too high where those are about 2 μB or less. Plain r²SCAN also gives moments, small or large, to many metals that have no magnetic order."], "caution": "Some of these results are doubtful; see the notes after them.", "values": {"magnetic_order": "antiferromagnetic", "kind_of_order_is_decided_in_this_method": true, "net_moment_μB_per_formula_unit": 0.0, "site_moments_μB": {"Cr1": [2.68, -2.68], "Cr2": [2.66, -2.66], "Cr3": [2.68, -2.68], "Ru": [0.63, -0.63], "Rh1": [0.19, -0.19], "Rh2": [0.17, -0.17], "Rh3": [0.29, -0.29], "Rh4": [0.35, -0.35], "Rh5": [0.29, -0.29]}, "list_of_orders": [{"order": "the ground state's order (spins opposed in all of the Cr1–Cr3 pairs at 2.74 Å, all of the Cr1–Cr2 pairs at 2.82 Å, none of the Cr3–Cr3 pairs at 3.67 Å and none of the Cr2–Cr2 pairs at 3.72 Å)", "energy_meV_per_magnetic_atom": -129}, {"order": "spins opposed in half of the Cr1–Cr3 pairs at 2.74 Å, all of the Cr1–Cr2 pairs at 2.82 Å, half of the Cr3–Cr3 pairs at 3.67 Å and half of the Cr2–Cr2 pairs at 3.72 Å", "energy_meV_per_magnetic_atom": -110}, {"order": "spins opposed in all of the Cr1–Cr3 pairs at 2.74 Å, all of the Cr1–Cr2 pairs at 2.82 Å, all of the Cr3–Cr3 pairs at 3.67 Å and all of the Cr2–Cr2 pairs at 3.72 Å", "energy_meV_per_magnetic_atom": -102}, {"order": "parallel spins on Cr1, Cr2 and Cr3 with Ru, Rh4 and Rh6 opposed", "energy_meV_per_magnetic_atom": 0}]}, "structure": {"cell": {"a": 7.138, "b": 4.296, "c": 9.344, "beta": 109.19}, "sites": [["Cr", "2e", 0.0941, 0.25, 0.2313], ["Cr", "2e", 0.2985, 0.25, 0.032], ["Cr", "2e", 0.696, 0.25, 0.6304], ["Ru", "2e", 0.9009, 0.25, 0.4341], ["Rh", "2e", 0.0968, 0.25, 0.7324], ["Rh", "2e", 0.2982, 0.25, 0.5321], ["Rh", "2e", 0.4958, 0.25, 0.3314], ["Rh", "2e", 0.5026, 0.25, 0.8345], ["Rh", "2e", 0.7009, 0.25, 0.1338], ["Rh", "2e", 0.8987, 0.25, 0.9332]], "relaxed_in": "r²SCAN", "starting_structure": "a calculated one from the Alexandria database"}, "ground_state": {"method": "r²SCAN", "program": "dft", "energy_above_hull_meV_per_atom": 27}, "notes_on_the_results": {"notes": ["By their coarse meshes of k-points, the list's energies can be several meV off.", "Spins are opposed in all of the Cr1–Cr3 pairs at 2.69 Å and in all of the Cr1–Cr2 pairs at 2.72 Å.", "This is the lowest state found from 47 collinear starts. The list's distances and energies, per Cr, are from rougher runs with fewer k-points, on the structure relaxed from parallel spins. With the two compared states relaxed and with the full k-points, this state lies 145 meV per Cr below the state whose large Cr spins are parallel. The list leaves out further states, from −90 up."]}}